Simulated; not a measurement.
{"material": "amorphous Ga₀.₉Er₀.₁O₁.₀₉N₀.₂₇ on GaN", "family": "amorphous insulators on GaN and silicon carbide", "design": {"channel": "GaN", "host": "Ga", "guest": "Er", "share": 0.1, "nitrogen": 0.2}, "what": "one periodic stack of amorphous Ga₀.₉Er₀.₁O₁.₀₉N₀.₂₇ and GaN(0001), with two interfaces", "formula": "Er6Ga171H18N137O69", "method": "Quenched from the melt with the learned potential PET-MAD, and partly relaxed in r²SCAN (our DFT code) with the channel's inner planes held. The barriers use this stack's line-up, HSE06 edges for the channel, and dielectric-dependent PBE0 edges for the vibrating glass. The channel is two mirrored halves, whose backs are capped with hydrogen and face each other across a gap.", "check_against_measurements": {"summary": "Barriers for holes were compared with 18 photoemission values from three groups, mostly of simple oxides on GaN. A change of insulator within one group's values was 0.63 eV off, against 1.03 eV for predicting no change, but among the metal oxides alone it was hardly better than predicting no change. Barriers for electrons failed the same check (1.6 eV off, no better than no change), and oxynitrides, the interface's own dipole and the other properties are unchecked.", "properties": {"barrier for holes": {"bar": "missed, with an error in a change of 0.63 eV, where 0.5 was allowed and predicting no change gives 1.03", "least_change_taken_as_resolved": "0.65 eV"}}, "failed": {"barrier for electrons": "an error in a change of 1.63 eV, against a bar of 0.50 and 1.60 for predicting no change"}}, "known_limit": "Against 12 measured cases on GaN and SiC, ten of this method's conduction edges were within about 0.8 eV, as often high as low. MgO's was about 3 eV too low, and that of an oxide of Al and Ti 1.5 eV too high. So a change in the barrier for electrons between insulators was no better than predicting none. Where our DFT code holds a lanthanide's 4f shell in the core, it uses pslibrary's PAW files with an added f projector. That projector was set by agreement with VASP, so a repeat in VASP isn't wholly independent.", "caveats": ["The learned potential treated Er as Y. DFT has Er with its 4f shell in the core, so the edges leave out any 4f levels.", "By our own rule, a cell is partly crystallised if its cations' strongest Bragg peak is over half a perfect crystal's. Glassy ones have 0.15 to 0.4 of it, and some lie between.", "The hybrid's gaps of these glasses can miss those of real films by about 2 eV either way. Silica's is 9.9 eV against a measured 8.9 (Afanas'ev and Stesmans, 2000), and MgO's barriers on GaN are 2.3 eV for holes and 0.1 for electrons, against a measured 1.2 and 2.8 (Supardan and colleagues, 2019)."], "against_photoemission": "This very pair wasn't compared. In the check's Ga₂O₃ on GaN, the insulator's conduction edge over the channel's valence edge is 0.38 eV below one group's measured value, and the barrier for holes is within 0.1 eV of one group's measured value. Nitrogen moves the valence edge, and this design may miss by another amount.", "quench_ps": 14.4, "partly_crystallised": false, "strongest_bragg_peak_of_the_cations": 0.251, "barriers_ev": {"electrons": 0.12, "holes": 0.615}, "r2scan_gap_at_one_k_point_ev": 1.18, "largest_force_left_ev_angstrom": 0.108, "structure_from_learned_potential": {"lattice_angstrom": [[9.567, 5.524, 0.0], [-9.567, 5.524, 0.0], [0.0, 0.0, 48.153]], "sites_fractional": [["Ga", 0.0043, 0.5081, 0.5828], ["Ga", 0.1752, 0.8388, 0.5838], ["Ga", 0.002, 0.9976, 0.5786], ["Ga", 0.1634, 0.3278, 0.5837], ["Ga", 0.3412, 0.6714, 0.5818], ["Ga", 0.3362, 0.1679, 0.5831], ["Ga", 0.496, 0.4956, 0.5825], ["Ga", 0.6721, 0.8349, 0.5813], ["Ga", 0.5061, 0.002, 0.5828], ["Ga", 0.6696, 0.3366, 0.5829], ["Ga", 0.833, 0.6631, 0.5798], ["Ga", 0.8384, 0.1716, 0.5829], ["N", 0.1732, 0.6723, 0.57], ["N", 0.3395, 0.0039, 0.5698], ["N", 0.1708, 0.1671, 0.5686], ["N", 0.3301, 0.4976, 0.5699], ["N", 0.5073, 0.8387, 0.5683], ["N", 0.5023, 0.3336, 0.5698], ["N", 0.6639, 0.6625, 0.5685], ["N", 0.8353, 0.004, 0.5683], ["N", 0.6701, 0.1703, 0.57], ["N", 0.8352, 0.4976, 0.5685], ["N", 0.0052, 0.8296, 0.5687], ["N", 0.0036, 0.3392, 0.5696], ["Ga", 0.1675, 0.6676, 0.5291], ["Ga", 0.3341, 0.0006, 0.5291], ["Ga", 0.1681, 0.1679, 0.5284], ["Ga", 0.3325, 0.4993, 0.5291], ["Ga", 0.5011, 0.8345, 0.5283], ["Ga", 0.5004, 0.3334, 0.5289], ["Ga", 0.6656, 0.6658, 0.5283], ["Ga", 0.8328, 0.0008, 0.5282], ["Ga", 0.6672, 0.1671, 0.5291], ["Ga", 0.8335, 0.4988, 0.5283], ["Ga", 0.0014, 0.8325, 0.5283], ["Ga", 0.0007, 0.3342, 0.5291], ["N", 0.0, 0.5, 0.5155], ["N", 0.1667, 0.8333, 0.5155], ["N", 0.0, 0.0, 0.5155], ["N", 0.1667, 0.3333, 0.5155], ["N", 0.3333, 0.6667, 0.5155], ["N", 0.3333, 0.1667, 0.5155], ["N", 0.5, 0.5, 0.5155], ["N", 0.6667, 0.8333, 0.5155], ["N", 0.5, 0.0, 0.5155], ["N", 0.6667, 0.3333, 0.5155], ["N", 0.8333, 0.6667, 0.5155], ["N", 0.8333, 0.1667, 0.5155], ["Ga", 0.0, 0.5, 0.4748], ["Ga", 0.1667, 0.8333, 0.4748], ["Ga", 0.0, 0.0, 0.4748], ["Ga", 0.1667, 0.3333, 0.4748], ["Ga", 0.3333, 0.6667, 0.4748], ["Ga", 0.3333, 0.1667, 0.4748], ["Ga", 0.5, 0.5, 0.4748], ["Ga", 0.6667, 0.8333, 0.4748], ["Ga", 0.5, 0.0, 0.4748], ["Ga", 0.6667, 0.3333, 0.4748], ["Ga", 0.8333, 0.6667, 0.4748], ["Ga", 0.8333, 0.1667, 0.4748], ["N", 0.1667, 0.6667, 0.4615], ["N", 0.3333, 1.0, 0.4615], ["N", 0.1667, 0.1667, 0.4615], ["N", 0.3333, 0.5, 0.4615], ["N", 0.5, 0.8333, 0.4615], ["N", 0.5, 0.3333, 0.4615], ["N", 0.6667, 0.6667, 0.4615], ["N", 0.8333, 1.0, 0.4615], ["N", 0.6667, 0.1667, 0.4615], ["N", 0.8333, 0.5, 0.4615], ["N", 0.0, 0.8333, 0.4615], ["N", 1.0, 0.3333, 0.4615], ["Ga", 0.1667, 0.6667, 0.4209], ["Ga", 0.3333, 1.0, 0.4209], ["Ga", 0.1667, 0.1667, 0.4209], ["Ga", 0.3333, 0.5, 0.4209], ["Ga", 0.5, 0.8333, 0.4209], ["Ga", 0.5, 0.3333, 0.4209], ["Ga", 0.6667, 0.6667, 0.4209], ["Ga", 0.8333, 1.0, 0.4209], ["Ga", 0.6667, 0.1667, 0.4209], ["Ga", 0.8333, 0.5, 0.4209], ["Ga", 0.0, 0.8333, 0.4209], ["Ga", 1.0, 0.3333, 0.4209], ["N", 0.0, 0.5, 0.4076], ["N", 0.1667, 0.8333, 0.4076], ["N", 0.0, 0.0, 0.4076], ["N", 0.1667, 0.3333, 0.4076], ["N", 0.3333, 0.6667, 0.4076], ["N", 0.3333, 0.1667, 0.4076], ["N", 0.5, 0.5, 0.4076], ["N", 0.6667, 0.8333, 0.4076], ["N", 0.5, 0.0, 0.4076], ["N", 0.6667, 0.3333, 0.4076], ["N", 0.8333, 0.6667, 0.4076], ["N", 0.8333, 0.1667, 0.4076], ["Ga", 0.0, 0.5, 0.3669], ["Ga", 0.1667, 0.8333, 0.3669], ["Ga", 0.0, 0.0, 0.3669], ["Ga", 0.1667, 0.3333, 0.3669], ["Ga", 0.3333, 0.6667, 0.3669], ["Ga", 0.3333, 0.1667, 0.3669], ["Ga", 0.5, 0.5, 0.3669], ["Ga", 0.6667, 0.8333, 0.3669], ["Ga", 0.5, 0.0, 0.3669], ["Ga", 0.6667, 0.3333, 0.3669], ["Ga", 0.8333, 0.6667, 0.3669], ["Ga", 0.8333, 0.1667, 0.3669], ["N", 0.1667, 0.6667, 0.3536], ["N", 0.3333, 1.0, 0.3536], ["N", 0.1667, 0.1667, 0.3536], ["N", 0.3333, 0.5, 0.3536], ["N", 0.5, 0.8333, 0.3536], ["N", 0.5, 0.3333, 0.3536], ["N", 0.6667, 0.6667, 0.3536], ["N", 0.8333, 1.0, 0.3536], ["N", 0.6667, 0.1667, 0.3536], ["N", 0.8333, 0.5, 0.3536], ["N", 0.0, 0.8333, 0.3536], ["N", 1.0, 0.3333, 0.3536], ["H", 0.3333, 1.0, 0.3325], ["H", 0.1667, 0.1667, 0.3325], ["H", 0.3333, 0.5, 0.3325], ["H", 0.5, 0.8333, 0.3325], ["H", 0.6667, 0.6667, 0.3325], ["H", 0.6667, 0.1667, 0.3325], ["H", 0.8333, 0.5, 0.3325], ["H", 0.0, 0.8333, 0.3325], ["H", 1.0, 0.3333, 0.3325], ["Ga", 0.9994, 0.4989, 0.9978], ["Ga", 0.1685, 0.8317, 0.0013], ["Ga", 0.9999, 0.9984, 0.0023], ["Ga", 0.1667, 0.3369, 0.0032], ["Ga", 0.3314, 0.6663, 0.0011], ["Ga", 0.3324, 0.1694, 0.9977], ["Ga", 0.5017, 0.4986, 0.9969], ["Ga", 0.6647, 0.8307, 0.001], ["Ga", 0.5002, 0.0003, 0.9989], ["Ga", 0.6677, 0.3324, 0.0], ["Ga", 0.8325, 0.6648, 0.0005], ["Ga", 0.8312, 0.17, 0.0003], ["N", 0.1641, 0.6637, 0.0139], ["N", 0.3331, 0.0036, 0.0121], ["N", 0.1677, 0.1669, 0.0137], ["N", 0.3395, 0.5026, 0.0131], ["N", 0.4992, 0.8331, 0.0139], ["N", 0.5004, 0.3333, 0.0121], ["N", 0.6648, 0.6627, 0.013], ["N", 0.8317, 0.0007, 0.0129], ["N", 0.6649, 0.1667, 0.0136], ["N", 0.8326, 0.499, 0.0129], ["N", 0.9997, 0.831, 0.0139], ["N", 0.9982, 0.3345, 0.0143], ["Ga", 0.1658, 0.6654, 0.054], ["Ga", 0.3339, 0.0013, 0.0532], ["Ga", 0.1678, 0.1667, 0.0541], ["Ga", 0.3357, 0.5013, 0.0538], ["Ga", 0.4998, 0.8337, 0.0539], ["Ga", 0.5001, 0.3336, 0.0531], ["Ga", 0.6659, 0.6653, 0.0536], ["Ga", 0.8328, 0.0004, 0.0539], ["Ga", 0.6662, 0.1665, 0.0539], ["Ga", 0.8338, 0.4997, 0.0535], ["Ga", 0.9999, 0.8324, 0.0543], ["Ga", 0.9993, 0.334, 0.0542], ["N", 0.0, 0.5, 0.0672], ["N", 0.1667, 0.8333, 0.0672], ["N", 0.0, 0.0, 0.0672], ["N", 0.1667, 0.3333, 0.0672], ["N", 0.3333, 0.6667, 0.0672], ["N", 0.3333, 0.1667, 0.0672], ["N", 0.5, 0.5, 0.0672], ["N", 0.6667, 0.8333, 0.0672], ["N", 0.5, 0.0, 0.0672], ["N", 0.6667, 0.3333, 0.0672], ["N", 0.8333, 0.6667, 0.0672], ["N", 0.8333, 0.1667, 0.0672], ["Ga", 0.0, 0.5, 0.1079], ["Ga", 0.1667, 0.8333, 0.1079], ["Ga", 0.0, 0.0, 0.1079], ["Ga", 0.1667, 0.3333, 0.1079], ["Ga", 0.3333, 0.6667, 0.1079], ["Ga", 0.3333, 0.1667, 0.1079], ["Ga", 0.5, 0.5, 0.1079], ["Ga", 0.6667, 0.8333, 0.1079], ["Ga", 0.5, 0.0, 0.1079], ["Ga", 0.6667, 0.3333, 0.1079], ["Ga", 0.8333, 0.6667, 0.1079], ["Ga", 0.8333, 0.1667, 0.1079], ["N", 0.1667, 0.6667, 0.1212], ["N", 0.3333, 1.0, 0.1212], ["N", 0.1667, 0.1667, 0.1212], ["N", 0.3333, 0.5, 0.1212], ["N", 0.5, 0.8333, 0.1212], ["N", 0.5, 0.3333, 0.1212], ["N", 0.6667, 0.6667, 0.1212], ["N", 0.8333, 1.0, 0.1212], ["N", 0.6667, 0.1667, 0.1212], ["N", 0.8333, 0.5, 0.1212], ["N", 0.0, 0.8333, 0.1212], ["N", 1.0, 0.3333, 0.1212], ["Ga", 0.1667, 0.6667, 0.1618], ["Ga", 0.3333, 1.0, 0.1618], ["Ga", 0.1667, 0.1667, 0.1618], ["Ga", 0.3333, 0.5, 0.1618], ["Ga", 0.5, 0.8333, 0.1618], ["Ga", 0.5, 0.3333, 0.1618], ["Ga", 0.6667, 0.6667, 0.1618], ["Ga", 0.8333, 1.0, 0.1618], ["Ga", 0.6667, 0.1667, 0.1618], ["Ga", 0.8333, 0.5, 0.1618], ["Ga", 0.0, 0.8333, 0.1618], ["Ga", 1.0, 0.3333, 0.1618], ["N", 0.0, 0.5, 0.1751], ["N", 0.1667, 0.8333, 0.1751], ["N", 0.0, 0.0, 0.1751], ["N", 0.1667, 0.3333, 0.1751], ["N", 0.3333, 0.6667, 0.1751], ["N", 0.3333, 0.1667, 0.1751], ["N", 0.5, 0.5, 0.1751], ["N", 0.6667, 0.8333, 0.1751], ["N", 0.5, 0.0, 0.1751], ["N", 0.6667, 0.3333, 0.1751], ["N", 0.8333, 0.6667, 0.1751], ["N", 0.8333, 0.1667, 0.1751], ["Ga", 0.0, 0.5, 0.2157], ["Ga", 0.1667, 0.8333, 0.2157], ["Ga", 0.0, 0.0, 0.2157], ["Ga", 0.1667, 0.3333, 0.2157], ["Ga", 0.3333, 0.6667, 0.2157], ["Ga", 0.3333, 0.1667, 0.2157], ["Ga", 0.5, 0.5, 0.2157], ["Ga", 0.6667, 0.8333, 0.2157], ["Ga", 0.5, 0.0, 0.2157], ["Ga", 0.6667, 0.3333, 0.2157], ["Ga", 0.8333, 0.6667, 0.2157], ["Ga", 0.8333, 0.1667, 0.2157], ["N", 0.1667, 0.6667, 0.229], ["N", 0.3333, 1.0, 0.229], ["N", 0.1667, 0.1667, 0.229], ["N", 0.3333, 0.5, 0.229], ["N", 0.5, 0.8333, 0.229], ["N", 0.5, 0.3333, 0.229], ["N", 0.6667, 0.6667, 0.229], ["N", 0.8333, 1.0, 0.229], ["N", 0.6667, 0.1667, 0.229], ["N", 0.8333, 0.5, 0.229], ["N", 0.0, 0.8333, 0.229], ["N", 1.0, 0.3333, 0.229], ["H", 0.3333, 1.0, 0.2502], ["H", 0.1667, 0.1667, 0.2502], ["H", 0.3333, 0.5, 0.2502], ["H", 0.5, 0.8333, 0.2502], ["H", 0.6667, 0.6667, 0.2502], ["H", 0.6667, 0.1667, 0.2502], ["H", 0.8333, 0.5, 0.2502], ["H", 0.0, 0.8333, 0.2502], ["H", 1.0, 0.3333, 0.2502], ["Ga", 0.1565, 0.6549, 0.9461], ["N", 0.8873, 0.022, 0.8081], ["O", 0.1932, 0.2857, 0.9141], ["O", 0.3038, 0.3225, 0.853], ["Ga", 0.0939, 0.6216, 0.8775], ["Ga", 0.2691, 0.8261, 0.7041], ["N", 0.0142, 0.9975, 0.8665], ["O", 0.363, 0.794, 0.858], ["Ga", 0.0488, 0.664, 0.6551], ["N", 0.1105, 0.7781, 0.8525], ["Er", 0.55, 0.0243, 0.7654], ["O", 0.922, 0.3059, 0.7887], ["Ga", 0.4794, 0.1444, 0.8799], ["O", 0.7129, 0.6884, 0.7729], ["O", 0.2233, 0.2637, 0.793], ["O", 0.7945, 0.7244, 0.8362], ["Ga", 0.9019, 0.6043, 0.7078], ["O", 0.0128, 0.5236, 0.6218], ["O", 0.0809, 0.7121, 0.6959], ["O", 0.5723, 0.0501, 0.8861], ["Ga", 0.2945, 0.3054, 0.6416], ["Ga", 0.3137, 0.3649, 0.9443], ["Er", 0.1011, 0.2574, 0.8737], ["Ga", 0.5239, 0.3168, 0.9424], ["Ga", 0.8577, 0.3495, 0.6894], ["O", 0.1827, 0.1073, 0.6656], ["O", 0.4671, 0.4797, 0.6216], ["N", 0.8708, 0.2219, 0.855], ["O", 0.1494, 0.8123, 0.9626], ["O", 0.7877, 0.667, 0.717], ["O", 0.3453, 0.2094, 0.9587], ["O", 0.5071, 0.9903, 0.9618], ["O", 0.2659, 0.9209, 0.7372], ["N", 0.3673, 0.9626, 0.6736], ["O", 0.3362, 0.1761, 0.6221], ["Ga", 0.262, 0.0185, 0.6466], ["O", 0.7113, 0.9053, 0.8637], ["O", 0.4689, 0.1652, 0.785], ["Ga", 0.065, 0.0808, 0.7931], ["N", 0.5102, 0.4867, 0.9538], ["Ga", 0.327, 0.6107, 0.8538], ["N", 0.9083, 0.4472, 0.7237], ["O", 0.3979, 0.7119, 0.6183], ["N", 0.5039, 0.5375, 0.7169], ["O", 0.0191, 0.1067, 0.7566], ["O", 0.6884, 0.6418, 0.6587], ["Ga", 0.926, 0.6641, 0.84], ["O", 0.5234, 0.0123, 0.6223], ["N", 0.2904, 0.6608, 0.7146], ["Ga", 0.3933, 0.3562, 0.7016], ["Ga", 0.2953, 0.5761, 0.6794], ["Ga", 0.8802, 0.8961, 0.8975], ["O", 0.5343, 0.1498, 0.7284], ["O", 0.0162, 0.9409, 0.718], ["O", 0.6743, 0.3279, 0.9603], ["O", 0.1518, 0.4945, 0.8697], ["O", 0.2234, 0.67, 0.6579], ["Ga", 0.5905, 0.7594, 0.8898], ["O", 0.0251, 0.8736, 0.9129], ["O", 0.6895, 0.2023, 0.675], ["Ga", 0.8468, 0.809, 0.637], ["N", 0.8499, 0.1896, 0.6231], ["Ga", 0.8373, 0.1645, 0.8173], ["O", 0.3919, 0.0681, 0.842], ["N", 0.5243, 0.8119, 0.7648], ["O", 0.3228, 0.6814, 0.9627], ["Ga", 0.681, 0.1719, 0.6367], ["O", 0.1682, 0.3426, 0.9654], ["Ga", 0.6692, 0.6691, 0.9429], ["Ga", 0.4983, 0.8338, 0.9487], ["Er", 0.8656, 0.4554, 0.7723], ["O", 0.3148, 0.8498, 0.7971], ["O", 0.4743, 0.6022, 0.8693], ["Er", 0.525, 0.441, 0.8682], ["O", 0.4844, 0.697, 0.6694], ["O", 0.6872, 0.8092, 0.619], ["O", 0.655, 0.1149, 0.8068], ["Ga", 0.4093, 0.6791, 0.7898], ["Ga", 0.1676, 0.0416, 0.7398], ["N", 0.7217, 0.7198, 0.9057], ["Ga", 0.1844, 0.8264, 0.7709], ["Ga", 0.2494, 0.3468, 0.7571], ["N", 0.1328, 0.2919, 0.6234], ["O", 0.8186, 0.3009, 0.9068], ["O", 0.2229, 0.8634, 0.6224], ["O", 0.6733, 0.3354, 0.6228], ["Ga", 0.507, 0.1441, 0.6905], ["O", 0.4832, 0.2914, 0.6791], ["O", 0.3001, 0.4056, 0.6743], ["Ga", 0.7494, 0.0773, 0.8814], ["Ga", 0.9615, 0.1061, 0.6356], ["Ga", 0.0067, 0.8341, 0.9497], ["O", 0.8997, 0.5342, 0.8684], ["O", 0.003, 0.8112, 0.6567], ["Ga", 0.8412, 0.3468, 0.9437], ["Er", 0.7829, 0.901, 0.7514], ["Ga", 0.0189, 0.37, 0.6358], ["O", 0.8577, 0.5144, 0.6695], ["O", 0.0059, 0.9905, 0.9637], ["Ga", 0.1106, 0.5404, 0.7314], ["N", 0.4763, 0.7905, 0.9121], ["O", 0.647, 0.8155, 0.7163], ["Ga", 0.8602, 0.9195, 0.841], ["Ga", 0.6975, 0.602, 0.8061], ["O", 0.6253, 0.2974, 0.8535], ["O", 0.8439, 0.1938, 0.962], ["O", 0.6507, 0.4169, 0.7578], ["Ga", 0.3718, 0.8399, 0.6412], ["O", 0.3738, 0.531, 0.7635], ["Ga", 0.7226, 0.5005, 0.6433], ["N", 0.3179, 0.5603, 0.8173], ["O", 0.5071, 0.2968, 0.9034], ["Ga", 0.644, 0.5653, 0.7428], ["O", 0.105, 0.3705, 0.7414], ["O", 0.7637, 0.0918, 0.7484], ["O", 0.6395, 0.8014, 0.9628], ["O", 0.8772, 0.066, 0.906], ["O", 0.5357, 0.4568, 0.8196], ["N", 0.3143, 0.2393, 0.7357], ["O", 0.828, 0.6454, 0.6177], ["Ga", 0.6292, 0.6806, 0.6919], ["Ga", 0.2913, 0.8757, 0.8341], ["O", 0.12, 0.9567, 0.7766], ["Ga", 0.9421, 0.2231, 0.7566], ["O", 0.8798, 0.9679, 0.6635], ["Ga", 0.5267, 0.662, 0.6347], ["Ga", 0.8083, 0.3415, 0.8699], ["O", 0.3105, 0.9901, 0.8931], ["Ga", 0.4567, 0.6796, 0.7342], ["Ga", 0.1295, 0.9241, 0.8793], ["Ga", 0.4817, 0.2514, 0.752], ["Ga", 0.0239, 0.9581, 0.6813], ["Ga", 0.3827, 0.866, 0.8953], ["Er", 0.0008, 0.1611, 0.9429], ["O", 0.8317, 0.6899, 0.9616], ["O", 0.0769, 0.6385, 0.7617], ["O", 0.1826, 0.7127, 0.9092], ["N", 0.9947, 0.5029, 0.9587], ["O", 0.9814, 0.9728, 0.6159], ["O", 0.8443, 0.5586, 0.8082], ["Ga", 0.3418, 0.4047, 0.8178], ["O", 0.0158, 0.3711, 0.6735], ["Ga", 0.5437, 0.1833, 0.8204]]}, "structure_after_r2scan": {"lattice_angstrom": [[9.567, 5.524, 0.0], [-9.567, 5.524, 0.0], [0.0, 0.0, 48.153]], "sites_fractional": [["Ga", 0.0033, 0.5074, 0.5829], ["Ga", 0.1747, 0.837, 0.5831], ["Ga", 0.0017, 0.998, 0.579], ["Ga", 0.1625, 0.3264, 0.5848], ["Ga", 0.3412, 0.6699, 0.5823], ["Ga", 0.3334, 0.1664, 0.5844], ["Ga", 0.5029, 0.4988, 0.5831], ["Ga", 0.6723, 0.8357, 0.5815], ["Ga", 0.5035, 0.0005, 0.583], ["Ga", 0.6677, 0.3355, 0.583], ["Ga", 0.8338, 0.6644, 0.5804], ["Ga", 0.8356, 0.1714, 0.5828], ["N", 0.1731, 0.6701, 0.5699], ["N", 0.3386, 0.0043, 0.5698], ["N", 0.1697, 0.167, 0.569], ["N", 0.3326, 0.4963, 0.5711], ["N", 0.5062, 0.8377, 0.5685], ["N", 0.4998, 0.3319, 0.5701], ["N", 0.6669, 0.6655, 0.5683], ["N", 0.8354, 0.0047, 0.5684], ["N", 0.6678, 0.1692, 0.5699], ["N", 0.8343, 0.498, 0.5688], ["N", 0.0051, 0.8304, 0.5689], ["N", 0.0033, 0.3388, 0.5699], ["Ga", 0.1675, 0.6672, 0.529], ["Ga", 0.3343, 0.0012, 0.5291], ["Ga", 0.1682, 0.168, 0.5287], ["Ga", 0.3328, 0.4989, 0.5296], ["Ga", 0.501, 0.8344, 0.5285], ["Ga", 0.4996, 0.3329, 0.5292], ["Ga", 0.6661, 0.6662, 0.5283], ["Ga", 0.8328, 0.0008, 0.5283], ["Ga", 0.6667, 0.1669, 0.529], ["Ga", 0.8334, 0.499, 0.5285], ["Ga", 0.0011, 0.8325, 0.5283], ["Ga", 0.0009, 0.3342, 0.5293], ["N", 0.0, 0.5, 0.5155], ["N", 0.1667, 0.8333, 0.5155], ["N", 0.0, 0.0, 0.5155], ["N", 0.1667, 0.3333, 0.5155], ["N", 0.3333, 0.6667, 0.5155], ["N", 0.3333, 0.1667, 0.5155], ["N", 0.5, 0.5, 0.5155], ["N", 0.6667, 0.8333, 0.5155], ["N", 0.5, 0.0, 0.5155], ["N", 0.6667, 0.3333, 0.5155], ["N", 0.8333, 0.6667, 0.5155], ["N", 0.8333, 0.1667, 0.5155], ["Ga", 0.0, 0.5, 0.4748], ["Ga", 0.1667, 0.8333, 0.4748], ["Ga", 0.0, 0.0, 0.4748], ["Ga", 0.1667, 0.3333, 0.4748], ["Ga", 0.3333, 0.6667, 0.4748], ["Ga", 0.3333, 0.1667, 0.4748], ["Ga", 0.5, 0.5, 0.4748], ["Ga", 0.6667, 0.8333, 0.4748], ["Ga", 0.5, 0.0, 0.4748], ["Ga", 0.6667, 0.3333, 0.4748], ["Ga", 0.8333, 0.6667, 0.4748], ["Ga", 0.8333, 0.1667, 0.4748], ["N", 0.1667, 0.6667, 0.4615], ["N", 0.3333, 1.0, 0.4615], ["N", 0.1667, 0.1667, 0.4615], ["N", 0.3333, 0.5, 0.4615], ["N", 0.5, 0.8333, 0.4615], ["N", 0.5, 0.3333, 0.4615], ["N", 0.6667, 0.6667, 0.4615], ["N", 0.8333, 1.0, 0.4615], ["N", 0.6667, 0.1667, 0.4615], ["N", 0.8333, 0.5, 0.4615], ["N", 0.0, 0.8333, 0.4615], ["N", 1.0, 0.3333, 0.4615], ["Ga", 0.1667, 0.6667, 0.4209], ["Ga", 0.3333, 1.0, 0.4209], ["Ga", 0.1667, 0.1667, 0.4209], ["Ga", 0.3333, 0.5, 0.4209], ["Ga", 0.5, 0.8333, 0.4209], ["Ga", 0.5, 0.3333, 0.4209], ["Ga", 0.6667, 0.6667, 0.4209], ["Ga", 0.8333, 1.0, 0.4209], ["Ga", 0.6667, 0.1667, 0.4209], ["Ga", 0.8333, 0.5, 0.4209], ["Ga", 0.0, 0.8333, 0.4209], ["Ga", 1.0, 0.3333, 0.4209], ["N", 0.0, 0.5, 0.4076], ["N", 0.1667, 0.8333, 0.4076], ["N", 0.0, 0.0, 0.4076], ["N", 0.1667, 0.3333, 0.4076], ["N", 0.3333, 0.6667, 0.4076], ["N", 0.3333, 0.1667, 0.4076], ["N", 0.5, 0.5, 0.4076], ["N", 0.6667, 0.8333, 0.4076], ["N", 0.5, 0.0, 0.4076], ["N", 0.6667, 0.3333, 0.4076], ["N", 0.8333, 0.6667, 0.4076], ["N", 0.8333, 0.1667, 0.4076], ["Ga", 0.0, 0.5, 0.3669], ["Ga", 0.1667, 0.8333, 0.3669], ["Ga", 0.0, 0.0, 0.3669], ["Ga", 0.1667, 0.3333, 0.3669], ["Ga", 0.3333, 0.6667, 0.3669], ["Ga", 0.3333, 0.1667, 0.3669], ["Ga", 0.5, 0.5, 0.3669], ["Ga", 0.6667, 0.8333, 0.3669], ["Ga", 0.5, 0.0, 0.3669], ["Ga", 0.6667, 0.3333, 0.3669], ["Ga", 0.8333, 0.6667, 0.3669], ["Ga", 0.8333, 0.1667, 0.3669], ["N", 0.1667, 0.6667, 0.3536], ["N", 0.3333, 1.0, 0.3536], ["N", 0.1667, 0.1667, 0.3536], ["N", 0.3333, 0.5, 0.3536], ["N", 0.5, 0.8333, 0.3536], ["N", 0.5, 0.3333, 0.3536], ["N", 0.6667, 0.6667, 0.3536], ["N", 0.8333, 1.0, 0.3536], ["N", 0.6667, 0.1667, 0.3536], ["N", 0.8333, 0.5, 0.3536], ["N", 0.0, 0.8333, 0.3536], ["N", 1.0, 0.3333, 0.3536], ["H", 0.3333, 1.0, 0.3325], ["H", 0.1667, 0.1667, 0.3325], ["H", 0.3333, 0.5, 0.3325], ["H", 0.5, 0.8333, 0.3325], ["H", 0.6667, 0.6667, 0.3325], ["H", 0.6667, 0.1667, 0.3325], ["H", 0.8333, 0.5, 0.3325], ["H", 0.0, 0.8333, 0.3325], ["H", 1.0, 0.3333, 0.3325], ["Ga", 0.9964, 0.4972, 0.9979], ["Ga", 0.1654, 0.8305, 0.0011], ["Ga", 0.9977, 0.9979, 0.0023], ["Ga", 0.1636, 0.3348, 0.003], ["Ga", 0.3282, 0.6654, 0.0011], ["Ga", 0.3299, 0.1678, 0.9977], ["Ga", 0.498, 0.4966, 0.9967], ["Ga", 0.6613, 0.8289, 0.001], ["Ga", 0.4983, 0.9991, 0.999], ["Ga", 0.6648, 0.3313, 0.9999], ["Ga", 0.8298, 0.664, 0.0004], ["Ga", 0.8291, 0.1686, 0.0002], ["N", 0.1613, 0.6629, 0.014], ["N", 0.3309, 0.0021, 0.0121], ["N", 0.1659, 0.1657, 0.0138], ["N", 0.3364, 0.5012, 0.0129], ["N", 0.4966, 0.8318, 0.014], ["N", 0.4979, 0.3324, 0.0121], ["N", 0.6618, 0.6611, 0.013], ["N", 0.829, 0.9992, 0.0129], ["N", 0.6632, 0.1661, 0.0135], ["N", 0.8301, 0.4981, 0.0129], ["N", 0.9972, 0.8304, 0.0139], ["N", 0.9961, 0.3332, 0.0143], ["Ga", 0.1654, 0.6654, 0.054], ["Ga", 0.3335, 0.0011, 0.0531], ["Ga", 0.1676, 0.1666, 0.0541], ["Ga", 0.3353, 0.501, 0.0536], ["Ga", 0.4994, 0.8335, 0.054], ["Ga", 0.4998, 0.3336, 0.053], ["Ga", 0.6654, 0.665, 0.0535], ["Ga", 0.8324, 0.0003, 0.0538], ["Ga", 0.6661, 0.1666, 0.0538], ["Ga", 0.8333, 0.4996, 0.0534], ["Ga", 0.9996, 0.8324, 0.0542], ["Ga", 0.9991, 0.3339, 0.0541], ["N", 0.0, 0.5, 0.0672], ["N", 0.1667, 0.8333, 0.0672], ["N", 0.0, 0.0, 0.0672], ["N", 0.1667, 0.3333, 0.0672], ["N", 0.3333, 0.6667, 0.0672], ["N", 0.3333, 0.1667, 0.0672], ["N", 0.5, 0.5, 0.0672], ["N", 0.6667, 0.8333, 0.0672], ["N", 0.5, 0.0, 0.0672], ["N", 0.6667, 0.3333, 0.0672], ["N", 0.8333, 0.6667, 0.0672], ["N", 0.8333, 0.1667, 0.0672], ["Ga", 0.0, 0.5, 0.1079], ["Ga", 0.1667, 0.8333, 0.1079], ["Ga", 0.0, 0.0, 0.1079], ["Ga", 0.1667, 0.3333, 0.1079], ["Ga", 0.3333, 0.6667, 0.1079], ["Ga", 0.3333, 0.1667, 0.1079], ["Ga", 0.5, 0.5, 0.1079], ["Ga", 0.6667, 0.8333, 0.1079], ["Ga", 0.5, 0.0, 0.1079], ["Ga", 0.6667, 0.3333, 0.1079], ["Ga", 0.8333, 0.6667, 0.1079], ["Ga", 0.8333, 0.1667, 0.1079], ["N", 0.1667, 0.6667, 0.1212], ["N", 0.3333, 1.0, 0.1212], ["N", 0.1667, 0.1667, 0.1212], ["N", 0.3333, 0.5, 0.1212], ["N", 0.5, 0.8333, 0.1212], ["N", 0.5, 0.3333, 0.1212], ["N", 0.6667, 0.6667, 0.1212], ["N", 0.8333, 1.0, 0.1212], ["N", 0.6667, 0.1667, 0.1212], ["N", 0.8333, 0.5, 0.1212], ["N", 0.0, 0.8333, 0.1212], ["N", 1.0, 0.3333, 0.1212], ["Ga", 0.1667, 0.6667, 0.1618], ["Ga", 0.3333, 1.0, 0.1618], ["Ga", 0.1667, 0.1667, 0.1618], ["Ga", 0.3333, 0.5, 0.1618], ["Ga", 0.5, 0.8333, 0.1618], ["Ga", 0.5, 0.3333, 0.1618], ["Ga", 0.6667, 0.6667, 0.1618], ["Ga", 0.8333, 1.0, 0.1618], ["Ga", 0.6667, 0.1667, 0.1618], ["Ga", 0.8333, 0.5, 0.1618], ["Ga", 0.0, 0.8333, 0.1618], ["Ga", 1.0, 0.3333, 0.1618], ["N", 0.0, 0.5, 0.1751], ["N", 0.1667, 0.8333, 0.1751], ["N", 0.0, 0.0, 0.1751], ["N", 0.1667, 0.3333, 0.1751], ["N", 0.3333, 0.6667, 0.1751], ["N", 0.3333, 0.1667, 0.1751], ["N", 0.5, 0.5, 0.1751], ["N", 0.6667, 0.8333, 0.1751], ["N", 0.5, 0.0, 0.1751], ["N", 0.6667, 0.3333, 0.1751], ["N", 0.8333, 0.6667, 0.1751], ["N", 0.8333, 0.1667, 0.1751], ["Ga", 0.0, 0.5, 0.2157], ["Ga", 0.1667, 0.8333, 0.2157], ["Ga", 0.0, 0.0, 0.2157], ["Ga", 0.1667, 0.3333, 0.2157], ["Ga", 0.3333, 0.6667, 0.2157], ["Ga", 0.3333, 0.1667, 0.2157], ["Ga", 0.5, 0.5, 0.2157], ["Ga", 0.6667, 0.8333, 0.2157], ["Ga", 0.5, 0.0, 0.2157], ["Ga", 0.6667, 0.3333, 0.2157], ["Ga", 0.8333, 0.6667, 0.2157], ["Ga", 0.8333, 0.1667, 0.2157], ["N", 0.1667, 0.6667, 0.229], ["N", 0.3333, 1.0, 0.229], ["N", 0.1667, 0.1667, 0.229], ["N", 0.3333, 0.5, 0.229], ["N", 0.5, 0.8333, 0.229], ["N", 0.5, 0.3333, 0.229], ["N", 0.6667, 0.6667, 0.229], ["N", 0.8333, 1.0, 0.229], ["N", 0.6667, 0.1667, 0.229], ["N", 0.8333, 0.5, 0.229], ["N", 0.0, 0.8333, 0.229], ["N", 1.0, 0.3333, 0.229], ["H", 0.3333, 1.0, 0.2502], ["H", 0.1667, 0.1667, 0.2502], ["H", 0.3333, 0.5, 0.2502], ["H", 0.5, 0.8333, 0.2502], ["H", 0.6667, 0.6667, 0.2502], ["H", 0.6667, 0.1667, 0.2502], ["H", 0.8333, 0.5, 0.2502], ["H", 0.0, 0.8333, 0.2502], ["H", 1.0, 0.3333, 0.2502], ["Ga", 0.1486, 0.6516, 0.946], ["N", 0.8623, 0.0073, 0.8076], ["O", 0.1802, 0.2769, 0.9137], ["O", 0.2761, 0.3098, 0.8525], ["Ga", 0.0761, 0.6117, 0.8778], ["Ga", 0.2534, 0.8157, 0.7043], ["N", 0.9978, 0.9892, 0.8657], ["O", 0.3468, 0.783, 0.8583], ["Ga", 0.0356, 0.6528, 0.6548], ["N", 0.0925, 0.7678, 0.8529], ["Er", 0.5231, 0.0149, 0.7651], ["O", 0.8968, 0.295, 0.7882], ["Ga", 0.4644, 0.1356, 0.8801], ["O", 0.6909, 0.6807, 0.7744], ["O", 0.1949, 0.2532, 0.7923], ["O", 0.7755, 0.7131, 0.8364], ["Ga", 0.8847, 0.5957, 0.7069], ["O", 0.0062, 0.5203, 0.6219], ["O", 0.0655, 0.6981, 0.6953], ["O", 0.5589, 0.0442, 0.887], ["Ga", 0.2583, 0.2701, 0.6464], ["Ga", 0.3051, 0.3549, 0.9436], ["Er", 0.079, 0.2487, 0.8743], ["Ga", 0.5191, 0.3143, 0.9419], ["Ga", 0.837, 0.3444, 0.6887], ["O", 0.1764, 0.104, 0.6684], ["O", 0.5167, 0.4997, 0.6223], ["N", 0.8514, 0.212, 0.8544], ["O", 0.1406, 0.8088, 0.9627], ["O", 0.7776, 0.6636, 0.718], ["O", 0.3418, 0.2053, 0.9589], ["O", 0.5047, 0.989, 0.962], ["O", 0.2598, 0.9107, 0.7384], ["N", 0.3497, 0.9522, 0.6737], ["O", 0.3125, 0.1596, 0.6232], ["Ga", 0.2299, 0.9918, 0.6471], ["O", 0.6949, 0.8959, 0.8639], ["O", 0.4509, 0.1579, 0.7849], ["Ga", 0.0391, 0.0678, 0.7914], ["N", 0.503, 0.4819, 0.9538], ["Ga", 0.3102, 0.5987, 0.8551], ["N", 0.8887, 0.4386, 0.7233], ["O", 0.396, 0.7066, 0.6191], ["N", 0.4942, 0.535, 0.718], ["O", 0.9832, 0.0869, 0.7556], ["O", 0.6985, 0.6601, 0.6608], ["Ga", 0.9077, 0.6537, 0.84], ["O", 0.5161, 0.0074, 0.6224], ["N", 0.2755, 0.6514, 0.7148], ["Ga", 0.3841, 0.355, 0.7028], ["Ga", 0.2897, 0.5744, 0.6795], ["Ga", 0.87, 0.8949, 0.8974], ["O", 0.5147, 0.1442, 0.7281], ["O", 0.0219, 0.9257, 0.7181], ["O", 0.6692, 0.3258, 0.9603], ["O", 0.1351, 0.4834, 0.8714], ["O", 0.2139, 0.6622, 0.6577], ["Ga", 0.5774, 0.7491, 0.8899], ["O", 0.0169, 0.8755, 0.9129], ["O", 0.6703, 0.1945, 0.6748], ["Ga", 0.8469, 0.811, 0.6376], ["N", 0.8386, 0.1875, 0.6231], ["Ga", 0.8137, 0.1517, 0.8167], ["O", 0.3731, 0.0552, 0.842], ["N", 0.5024, 0.8044, 0.7663], ["O", 0.3154, 0.6814, 0.963], ["Ga", 0.6689, 0.1709, 0.6365], ["O", 0.1611, 0.3322, 0.9653], ["Ga", 0.6614, 0.6651, 0.9429], ["Ga", 0.4909, 0.8309, 0.9485], ["Er", 0.8504, 0.4486, 0.7721], ["O", 0.2919, 0.8316, 0.7976], ["O", 0.4574, 0.588, 0.8706], ["Er", 0.4909, 0.4178, 0.8667], ["O", 0.479, 0.6922, 0.6701], ["O", 0.6902, 0.8186, 0.6194], ["O", 0.6284, 0.0944, 0.8069], ["Ga", 0.3799, 0.672, 0.7906], ["Ga", 0.1657, 0.0351, 0.7401], ["N", 0.7142, 0.7208, 0.9064], ["Ga", 0.1651, 0.8145, 0.771], ["Ga", 0.228, 0.3394, 0.7568], ["N", 0.1221, 0.2866, 0.6245], ["O", 0.8088, 0.2993, 0.9067], ["O", 0.218, 0.8533, 0.6212], ["O", 0.6646, 0.3334, 0.6225], ["Ga", 0.4876, 0.1359, 0.6901], ["O", 0.469, 0.2879, 0.6795], ["O", 0.2877, 0.3999, 0.6752], ["Ga", 0.7336, 0.0675, 0.881], ["Ga", 0.9431, 0.1007, 0.6352], ["Ga", 0.9999, 0.8333, 0.9493], ["O", 0.8832, 0.5241, 0.868], ["O", 0.0202, 0.8266, 0.6558], ["Ga", 0.8356, 0.3432, 0.9435], ["Er", 0.7463, 0.8929, 0.7569], ["Ga", 0.0075, 0.3653, 0.6362], ["O", 0.8385, 0.5113, 0.6684], ["O", 0.0002, 0.9905, 0.9637], ["Ga", 0.0918, 0.5296, 0.7306], ["N", 0.4653, 0.7853, 0.9121], ["O", 0.6358, 0.8114, 0.7188], ["Ga", 0.8419, 0.9087, 0.8408], ["Ga", 0.6759, 0.5882, 0.8068], ["O", 0.6053, 0.2865, 0.8532], ["O", 0.8417, 0.1914, 0.962], ["O", 0.6387, 0.4126, 0.7587], ["Ga", 0.3623, 0.8341, 0.6412], ["O", 0.3464, 0.5239, 0.7637], ["Ga", 0.6945, 0.5011, 0.6412], ["N", 0.2963, 0.5508, 0.8183], ["O", 0.4923, 0.2913, 0.903], ["Ga", 0.6352, 0.5633, 0.7436], ["O", 0.0811, 0.3582, 0.7413], ["O", 0.7324, 0.0824, 0.7502], ["O", 0.6295, 0.7957, 0.9632], ["O", 0.8712, 0.0685, 0.9054], ["O", 0.5103, 0.4437, 0.8197], ["N", 0.3004, 0.2357, 0.7365], ["O", 0.8292, 0.6496, 0.6185], ["Ga", 0.6241, 0.6826, 0.6937], ["Ga", 0.2723, 0.8625, 0.8346], ["O", 0.1088, 0.9518, 0.7766], ["Ga", 0.9156, 0.2112, 0.7558], ["O", 0.8744, 0.968, 0.6641], ["Ga", 0.533, 0.6695, 0.6355], ["Ga", 0.7907, 0.332, 0.8698], ["O", 0.2958, 0.9826, 0.8931], ["Ga", 0.4409, 0.6726, 0.7355], ["Ga", 0.1154, 0.9187, 0.8787], ["Ga", 0.4696, 0.2493, 0.7523], ["Ga", 0.0135, 0.9576, 0.683], ["Ga", 0.3679, 0.8569, 0.8952], ["Er", 0.9937, 0.1564, 0.9425], ["O", 0.8259, 0.6895, 0.9618], ["O", 0.0575, 0.6278, 0.7614], ["O", 0.1689, 0.7055, 0.9091], ["N", 0.9893, 0.4982, 0.9589], ["O", 0.9784, 0.9752, 0.6164], ["O", 0.8244, 0.5468, 0.808], ["Ga", 0.3154, 0.3929, 0.8172], ["O", 0.9942, 0.3602, 0.6736], ["Ga", 0.5242, 0.1701, 0.8203]]}, "definitions": "The barrier for holes is the channel's valence edge less the insulator's, and that for electrons is the insulator's conduction edge less the channel's. By our own rule, the glass's valence edge passes over one filled level for every 20 anions, which in oxides usually puts it 0.2 to 0.7 eV under the highest, and with nitrogen can put it further. Its conduction edge passes over up to as many empty levels that are spread over fewer than ten atoms.", "run_times": ["r²SCAN and HSE06 on the channel's crystal in our DFT code (4 atoms): 11 s on 16 vCPUs (Intel Xeon).", "melt, quench and vibrations of the glass with PET-MAD, 6 runs (123 atoms): 2,639 to 4,099 s each on 4 vCPUs (AMD EPYC).", "r²SCAN relaxation of the glass in our DFT code, 6 runs (123 atoms): 236 to 923 s each on 16 vCPUs (Intel Xeon).", "levels of the glass in our DFT code, once with HSE06 and twice with dielectric-dependent PBE0, 6 runs (123 atoms): 401 to 797 s each on 16 vCPUs (AMD EPYC, Intel Xeon).", "melt and quench of the insulator on the channel with PET-MAD, 10 runs (311 atoms): 807 to 2,038 s each on 16 vCPUs (AMD EPYC, Intel Xeon).", "r²SCAN relaxation of the stack in our DFT code, 10 runs (401 atoms): 485 to 1,051 s each on 16 vCPUs (AMD EPYC, Intel Xeon)."]}